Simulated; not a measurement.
{"title": "A matched pair for the selective deposition of Mo: MoCl₅, with BuNH₂ as the inhibitor, on Mo(110) and on Si₃N₄", "precursor": "MoCl₅ [molybdenum pentachloride]", "inhibitor": "BuNH₂ [butylamine]", "co-reactant": "H₂ [hydrogen]", "series": ["Selective deposition: MoCl₅ [molybdenum pentachloride], after each inhibitor, on two surfaces. The first is bare Mo(110), and the second is amorphous Si₃N₄ with 4.3 NH₂ and 4.3 NH per nm²"], "method": "Plane-wave PAW DFT, on periodic slabs. Learned potentials quenched any glass and proposed the poses and paths, and r²SCAN+rVV10 refined the lowest, so it gives the structures, bond lengths and charges. The other functionals' energies are single points on those structures, with hybrids only where the slab has a gap. A lower pose or path may exist, and only a few sorts of first reaction were searched. On a layer those were up to three sorts at what is left of the surface, and one attack on the inhibitor.", "known_errors": "Such calculations failed our test of whether they predict a measured selectivity. A kinetic rule, which we fixed beforehand, turned their energies into a call of growth on one surface, on the other, or with no selectivity. It was right for 22 of 50 published cases (44%), where always saying “no selectivity” is right for 25. Of the 25 selective cases it got 6 and had 3 backwards, and it called 9 of the other 25 selective. Where all the functionals agreed it was right for 19 of 38. On 24 further cases it got 11, as does that same guess. This tests the slabs, the energies and that rule together, and says nothing of any one energy's accuracy. The simpler comparisons of rates that are given here weren't tested themselves, and neither they nor the methods' agreement should be read as a forecast of whether or where a film grows. Each surface is one small, ideal patch, which is taken to stay as it is. A rate is that of the most reactive site that was found, however scarce, so a face with few such sites can seem as reactive as one with many. Steps, grain boundaries, dirt, later reactions, the precursor's decomposition in the gas and the growth of nuclei are left out, so a ratio of first steps' rates isn't a film's selectivity. This method's transition states missed our check against measurements: r²SCAN+rVV10 put 18 of 19, mostly of small molecules on silicon and metals, lower against the gas than experiments do, and was off by 0.38 eV on average (76% of their mean size, or 3.7 decades in a rate at 250 °C), and rev-vdW-DF2 by 0.30 eV (59%). A second check judged r²SCAN+rVV10's mean errors by pass marks that we fixed beforehand. Its measurements are mostly of small molecules, and its desorptions mostly of weakly bound ones, near 200 K. The 55 free-energy barriers to desorption from metals were 22% off, mostly too high, which passes, but is no better than guessing one value for all (rev-vdW-DF2 was 30% off, mostly too low, and misses). Without Au and Ag r²SCAN+rVV10's error is 32%, which would miss. The 31 on bare oxides and graphite were 18% off, which passes (rev-vdW-DF2 was 29% off, and misses). The 20 prefactors of desorption were 1.5 decades off, mostly too high, which only just passes, but is no better than guessing one value for all. The 16 free-energy barriers to a first reaction on metals were 26% off, mostly too low, which misses (rev-vdW-DF2 was 26% off, mostly too low, and misses). The 14 free-energy barriers to a layer's decomposition on metals were 51% off, mostly too high, which misses, and is no better than guessing one value for all (rev-vdW-DF2 was 50% off, and misses). The worst was four times too high, in a perfect layer that left its fragments no free site, and 3 more layers gave no value. The 10 chances that a precursor reacts at a collision were 4.2 decades off, too high in 8, which misses, and is no better than guessing one value for all (rev-vdW-DF2 was 4.0 decades off, too high in 8, and misses). About half of those references are our estimates from the dose that saturates a face, whereas the calculation is for its best site. The 12 chances that H₂ or CH₄ reacts at a collision with a metal were 1.6 decades off, too high in 12, which passes (rev-vdW-DF2 was 1.0 decades off, too high in 10, and passes). The 43 full layers' densities were 27% off, which misses. On metals the outcome was right for 42 of 43 molecules that react on heating, and 18 of 27 that leave whole, which misses. Another 5 of its slowest cases hadn't ended. No rate was checked for a precursor of Mo, Ru or Hf, on a native oxide, or for any precursor on a layer. The Si₃N₄ slab isn't in its lowest form. The values here count from the slab as it was prepared, unless they say otherwise.", "definitions": "Energies are electronic ones, in eV, with no zero-point term. A binding energy, a top and a reaction energy count from the surface and the molecule apart, and are negative where they lie lower. A reaction's top is its highest saddle, or what stands in for one, and its products may lie higher still. Its barrier is that top above the whole molecule's bound state, as it's given. No barrier was searched between that state and the gas or a path's start, so the desorption barrier is taken as the binding's size. A reaction's values are those of the site where its path was followed, and its product may lie lower at another. A table of the fastest reaction's rates takes each method's own fastest at each temperature. But on a layer each reaction's way in from the gas was followed too, and gives the top where it's the harder step. A layer's loss counts from the intact layer, with any co-reactant apart. It's that of one of the better-held molecules, so a weaker one may go sooner, and the last ones later. A method that has no value for it is given r²SCAN+rVV10's in the fates. Those and the uptakes are a freshly dosed layer's, before any co-reactant. A star marks what is bound to the surface, and ·H a molecule or ligand that has taken up a hydrogen.", "rates": {"about": "Rates are by transition-state theory, from each named method's energies on r²SCAN+rVV10's structures, with a value for each temperature. The spread is the range of the methods' logarithms. rev-vdW-DF2 and optB88-vdW are close kin, so their agreement shows little. Gases are ideal, with their translation, rigid rotation, symmetry number and spin. Calculated vibrations are r²SCAN+rVV10's harmonic ones, of the whole molecule and of the surface's light atoms that it engages. A small imaginary one counts as real, and any under 50 cm⁻¹ is raised to that. Vibrations from the clean face are r²SCAN+rVV10's harmonic ones for the same sort of state without the inhibitor, so they leave out any entropy that crowding takes. Estimated vibrations come from a rule of ours, which turns a gas's rigid motions into soft vibrations and is fitted to calculated ones, so their prefactors are only typical ones. On 919 calculated states, most of them outside that fit, it misses the free energy's thermal part by 12% on average (about 13-fold in a rate at 280 °C), and by far more with bulky ligands, so it's shifted to match a like calculated state where there is one. Every site is taken to cover 0.2 nm², to match the calculated one, to ignore its neighbours and to trap each molecule that strikes it while it's empty. Desorption follows from that by detailed balance. “At once” marks a constant over kT/h, about 10¹³ s⁻¹, where this theory fails and no spread is given. A reaction's rate is how fast an unreacted site is converted for good, if that were its only reaction. A product can fall back until its by-product leaves, or until a further step uses it up, which is assumed to take a second. Only the time that a site spends unreacted is counted, unless a reaction's note says otherwise, so a rate can exceed that step's. A reaction with no barrier, whose product lies below the bound molecule, is taken straight from the gas, with no wait as that molecule, so its rate is an upper limit. A layer's group that leaves as a molecule counts as lost only once it's in the gas. An H atom that splits off an arriving molecule on a metal is assumed not to return. The rate includes the wait for a molecule, so it can't exceed the collisions, and methods that all reach that limit may still differ on the barrier. Tunnelling, other conformers and a weakly bound molecule's free gliding are left out, so the spread isn't the whole error. These are single steps on an ideal face, and not rates of growth.", "celsius": [250, 400, 550], "pressures_Pa": {"inhibitor": 100, "co-reactant": 100}}, "surfaces": {"Mo(110)": {"is": "bare Mo(110)", "work_function_eV": {"r²SCAN+rVV10": 4.74}}, "Si₃N₄": {"is": "amorphous Si₃N₄ with 4.3 NH₂ and 4.3 NH per nm²", "note": "This is one patch of 1.2 nm² of one glass, whose sites differ from each other and from other patches'. Its top has tetrahedra that share an edge, which may be unusually reactive.", "slab's_band_edges_from_the_vacuum_eV": {"r²SCAN+rVV10": {"highest_filled": -4.53, "lowest_empty": -0.76}, "HSE06-D3(BJ)": {"highest_filled": -5.15, "lowest_empty": -0.75}}}}, "precursor_on_the_clean_surfaces": {"Mo(110)": {"cell": "1.12 nm², 64 atoms before the gas, 3×3 k-points and 510 eV", "doubts": ["Some of these results are doubtful; see the notes after them."], "whole_molecule": {"held_by": "4 bonds between its Mo and the face's Mo and 8 bonds between its Cl and the face's Mo", "shortest_distances_Å": {"its Mo to the face's Mo": 2.58, "its Cl to the face's Mo": 2.41}, "its_most_stretched_bond": "Mo–Cl, by 16%", "bader_charge_of_the_bound_molecule_e": -1.8, "binding_energy_eV": {"r²SCAN+rVV10": -6.78, "rev-vdW-DF2": -6.31, "optB88-vdW": -6.23, "spread": "0.55 eV (8%)"}, "vibrations": "calculated", "desorption": {"log10_prefactor_per_second_at_400_C": 17.4, "log10_rate_constant_per_second": {"r²SCAN+rVV10": [-46.6, -32.3, -23.3], "rev-vdW-DF2": [-42.0, -28.8, -20.4], "optB88-vdW": [-41.3, -28.2, -19.9], "spread": [5.3, 4.1, 3.4]}}}, "fastest_reaction_by_r²SCAN+rVV10_at_400_C": {"equation": "MoCl₅ → MoCl₄* + Cl*", "doubts": ["Some of these results are doubtful; see the notes after them."], "sort": "scission of its Mo–Cl bond", "bader_charge_of_the_gas's_atoms_at_its_end_e": -2.19, "reaction_energy_eV": {"r²SCAN+rVV10": -7.56, "rev-vdW-DF2": -6.98, "optB88-vdW": -6.85, "spread": "0.71 eV (9%)"}, "vibrations": "calculated", "notes_on_the_results": {"doubts": ["No barrier was found on the path to its product, so its rate is an upper limit."]}}, "notes_on_the_results": {"doubts": ["The search for poses also met a reacted state (MoCl₅ → MoCl₃* + Cl* + Cl*) at about -7.7 eV in r²SCAN+rVV10, below the bound molecule and every product on the surface that is given. No path to it is given, so the molecule may be held more firmly than these values and rates suggest."]}}, "Si₃N₄": {"cell": "1.16 nm², 105 atoms before the gas, 1×1 k-points and 510 eV", "doubts": ["Some of these results are doubtful; see the notes after them."], "whole_molecule": {"held_by": "1 bond between its Mo and the face's N and 2 hydrogen bonds between its Cl and the face's H", "shortest_distances_Å": {"its Mo to the face's N": 1.88, "its Cl to the face's H": 2.08}, "its_most_stretched_bond": "Mo–Cl, by 10%", "bader_charge_of_the_bound_molecule_e": -0.68, "binding_energy_eV": {"r²SCAN+rVV10": -2.49, "rev-vdW-DF2": -2.27, "optB88-vdW": -2.47, "HSE06-D3(BJ)": -2.83, "spread": "0.56 eV (22%)"}, "vibrations": "calculated", "desorption": {"log10_prefactor_per_second_at_400_C": 18.3, "log10_rate_constant_per_second": {"r²SCAN+rVV10": [-4.3, 0.8, 3.9], "rev-vdW-DF2": [-2.2, 2.4, 5.2], "optB88-vdW": [-4.1, 0.9, 4.1], "HSE06-D3(BJ)": [-7.5, -1.8, 1.9], "spread": [5.3, 4.2, 3.3]}}}, "fastest_reaction_by_r²SCAN+rVV10_at_400_C": {"equation": "N–H* + MoCl₅ → N–MoCl₄* + HCl", "sort": "exchange of its Cl with the face's N–H", "lengths_at_its_top_Å": {"N–H, parting": 3.25, "Mo–Cl, parting": 3.53, "Mo–N, forming": 1.92}, "vibrations": "calculated", "log10_prefactor_per_second_at_400_C": 12.4, "notes_on_the_results": {"doubts": ["At its path's end the HCl has given its proton to another atom, so its desorption energy includes its forming again."]}}, "other_reactions": [{"equation": "MoCl₅ → MoCl₅*, with new covalent bonds", "r²SCAN+rVV10": {"reaction_energy_eV": -1.59}, "notes_on_the_results": {"doubts": ["At 400 °C its product mostly falls back."]}}], "notes_on_the_results": {"doubts": ["One of the face's protons moved to, or well towards, another atom under the bound molecule. The binding includes that, and no barrier to it was searched for."]}}}, "inhibitor_on_the_clean_surfaces": {"Mo(110)": {"cell": "1.12 nm², 64 atoms before the gas, 3×3 k-points and 510 eV", "whole_molecule": {"held_by": "1 bond between its N and the face's Mo", "shortest_distances_Å": {"its N to the face's Mo": 2.3}, "bader_charge_of_the_bound_molecule_e": -0.02, "binding_energy_eV": {"r²SCAN+rVV10": -1.66, "optB88-vdW": -1.57}, "vibrations": "calculated", "desorption": {"log10_prefactor_per_second_at_400_C": 17.6, "log10_rate_constant_per_second": {"r²SCAN+rVV10": [2.6, 5.9, 8.0], "rev-vdW-DF2": [4.1, 7.1, 9.0], "optB88-vdW": [3.5, 6.7, 8.6], "spread": [1.2, 1.0]}}}, "fastest_reaction_by_r²SCAN+rVV10_at_400_C": {"equation": "BuNH₂ → C₄H₁₀N* + H*, by C–H scission", "doubts": ["Some of these results are doubtful; see the notes after them."], "sort": "scission of one of its C–H bonds", "lengths_at_its_top_Å": {"C–H, parting": 1.52}, "bader_charge_of_the_gas's_atoms_at_its_end_e": -1.0, "vibrations": "calculated", "log10_prefactor_per_second_at_400_C": 12.5, "notes_on_the_results": {"doubts": ["By r²SCAN+rVV10 at 400 °C its H could return within a second, so its rate holds only if that H is carried off."]}}, "other_reactions": [{"equation": "BuNH₂ → C₄H₁₀N* + H*, by N–H scission"}]}, "Si₃N₄": {"cell": "1.16 nm², 105 atoms before the gas, 1×1 k-points and 510 eV", "whole_molecule": {"held_by": "1 bond between its N and the face's Si and 1 hydrogen bond between its H and the face's N", "shortest_distances_Å": {"its N to the face's Si": 2.08, "its H to the face's N": 2.15}, "bader_charge_of_the_bound_molecule_e": 0.0, "binding_energy_eV": {"r²SCAN+rVV10": -0.91, "rev-vdW-DF2": -0.82, "optB88-vdW": -0.95, "HSE06-D3(BJ)": -0.92, "ωB97M-V": -0.92, "spread": "0.13 eV (14%)"}, "vibrations": "calculated", "desorption": {"log10_prefactor_per_second_at_400_C": 18.2, "log10_rate_constant_per_second": {"r²SCAN+rVV10": [11.0, 12.6, "at once"], "rev-vdW-DF2": [11.9, "at once", "at once"], "optB88-vdW": [10.6, 12.3, "at once"], "HSE06-D3(BJ)": [11.0, 12.6, "at once"], "ωB97M-V": [10.9, 12.6, "at once"], "spread": [1.3, null, null]}}}, "fastest_reaction_by_r²SCAN+rVV10_at_400_C": {"equation": "BuNH₂ → C₄H₁₁N*, with new covalent bonds, with further changes of bonds", "doubts": ["Some of these results are doubtful; see the notes after them."], "sort": "a reaction in which the face's N–Si bond parts", "lengths_at_its_top_Å": {"N–Si, parting": 2.35, "N–Si, forming": 2.24}, "bader_charge_of_the_gas's_atoms_at_its_end_e": -0.01, "vibrations": "calculated", "log10_prefactor_per_second_at_400_C": 13.2, "notes_on_the_results": {"doubts": ["By r²SCAN+rVV10 at 400 °C its product mostly falls back, so its rate rests on the assumed further step, and would be higher if that is quicker.", "Bonds other than its own changed too, and the energies include that.", "Its reaction energy is that of a lower form of the product, to which no way was calculated."]}}, "other_reactions": [{"equation": "BuNH₂ → C₄H₁₀N* + H*, by N–H scission, opening one of the face's Si–N bonds", "notes_on_the_results": {"doubts": ["At 400 °C its product mostly falls back."]}}, {"equation": "NH₂* + BuNH₂ → C₄H₁₀N* + NH₃", "doubts": ["Some of these results are doubtful; see the notes after them."], "r²SCAN+rVV10": {"reaction_energy_with_the_by_product_in_the_gas_eV": -0.2}, "notes_on_the_results": {"doubts": ["A stretch of its way has no located saddle, and a higher one may lie there."]}}]}}, "inhibitor_layers": {"Mo(110)": {"form": "a layer of C₄H₁₀N from BuNH₂, held by N–Mo bonds (BuNH₂ → C₄H₁₀N* + ½ H₂)", "molecules_in_the_cell": 9, "molecules_per_nm2": 5.9, "height_Å": 7.3, "bonds_to_the_face": {"N–Mo": {"for_each_molecule": 2.0, "mean_Å": 2.19}}, "share_of_the_face_hidden_from_above": 1.0, "widest_opening_from_above_Å": 0.1, "widest_opening_with_one_missing_Å": 0.8, "energy_of_adding_the_first_eV": {"r²SCAN+rVV10": -1.77, "rev-vdW-DF2": -1.66, "optB88-vdW": -1.71, "spread": "0.11 eV (6%)"}, "loss_by_heat": {"equation": "C₄H₁₀N* → C₄H₉* + HN*", "doubts": ["Some of these results are doubtful; see the notes after them."], "reaction_energy_eV": {"r²SCAN+rVV10": -0.58, "rev-vdW-DF2": -0.39, "optB88-vdW": -0.3, "spread": "0.28 eV (48%)"}, "vibrations": "calculated and estimated", "log10_rate_of_crossing_its_top_per_molecule_per_second": {"r²SCAN+rVV10": [1.2, 4.1, 5.9], "rev-vdW-DF2": [1.8, 4.5, 6.2], "optB88-vdW": [4.3, 6.0]}, "notes_on_the_results": {"doubts": ["In C₄H₁₀N* → C₄H₉* + HN* nothing was followed to the gas. Its products were reached by no joined path, and may still lie far above their lowest places. So the molecule may decompose nearly as fast as it crosses that top.", "Its reaction energy is that of a lower form of the product, to which no way was calculated.", "The layer is crowded, in that its weakest molecule gains 0.5 eV less than a lone one in r²SCAN+rVV10. Any one molecule's loss can relieve that, so a fast loss may only thin the layer.", "The products of C₄H₁₀N* → C₄H₉* + HN* were found at another of the layer's molecules than its top, and are listed with the first one's numbers."]}}}, "Si₃N₄": {"doubts": ["Some of these results are doubtful; see the notes after them."], "height_Å": 4.5, "bonds_to_the_face": {"N–Si": {"for_each_molecule": 1.0, "mean_Å": 2.02}}, "hydrogen_bonds": {"its N–H to the face's N": {"for_each_molecule": 1.0, "mean_Å": 2.07}}, "share_of_the_face_hidden_from_above": 0.51, "widest_opening_from_above_Å": 5.2, "widest_opening_with_one_missing_Å": 8.0, "face's_protons_left_in_the_cell": {"N–H": 15}, "energy_of_adding_the_first_eV": {"r²SCAN+rVV10": -1.47, "rev-vdW-DF2": -1.35, "optB88-vdW": -1.51, "HSE06-D3(BJ)": -1.39}, "loss_by_heat": {"equation": "C₄H₁₁N* → C₄H₈ + H₂N* + H*", "doubts": ["Some of these results are doubtful; see the notes after them."], "reaction_energy_with_the_by_product_in_the_gas_eV": {"rev-vdW-DF2": 0.4, "optB88-vdW": 0.5, "HSE06-D3(BJ)": 0.58, "ωB97M-V": 0.41}, "vibrations": "calculated", "log10_rate_per_molecule_per_second": {"r²SCAN+rVV10": [-2.3, 1.0, 3.1], "rev-vdW-DF2": [-1.9, 1.3, 3.3], "optB88-vdW": [-2.1, 1.1], "HSE06-D3(BJ)": [-3.4, 0.1, 2.4], "ωB97M-V": [-3.1, 0.3, 2.5]}, "notes_on_the_results": {"doubts": ["Another proposed path, which might be lower, came to nothing in DFT.", "The layer is crowded, in that its weakest molecule gains 0.8 eV less than a lone one in r²SCAN+rVV10. Any one molecule's loss can relieve that, so a fast loss may only thin the layer."]}}, "notes_on_the_results": {"doubts": ["The layer that we call full hides 51% of the face, not counting the face's own groups, and has an opening 5.2 Å wide. Molecules in another form might fill that."]}}}, "precursor_on_a_full_layer": {"Mo(110)": {"note": "These take the layer as given, though r²SCAN+rVV10 doesn't show it to stay at 250 or 400 or 550 °C.", "cell": "1.54 nm², with 223 atoms in the slab and its layer, 2×2 k-points and a cutoff of 510 eV", "doubts": ["Some of these results are doubtful; see the notes after them."], "not_searched": ["The products of scission of its Mo–Cl bond didn't keep their bonds as DFT relaxed them."], "whole_molecule": {"held_by": "the charge that it has traded with the surface, with no bond or hydrogen bond, going by distances", "shortest_distances_Å": {"its Mo to an inhibitor's H": 2.78}, "height_of_its_Mo_above_the_undisturbed_layer's_highest_heavy_atom_Å": 2.7, "bader_charge_of_the_bound_molecule_e": -0.69, "binding_energy_eV": {"r²SCAN+rVV10": -1.67, "rev-vdW-DF2": -1.32, "optB88-vdW": -1.56, "spread": "0.35 eV (21%)"}, "vibrations": "estimated", "desorption": {"log10_prefactor_per_second_at_400_C": 16.8, "log10_rate_constant_per_second": {"r²SCAN+rVV10": [2.1, 5.4, 7.5], "rev-vdW-DF2": [5.5, 8.0, 9.6], "optB88-vdW": [6.3, 8.2]}}}, "notes_on_the_results": {"doubts": ["The whole precursor binds more strongly once it has entered between the inhibitors, which is listed as a reaction.", "The bound precursor is partly or wholly an ion, with no bond to the face or the layer. Such ions repel, so this binding holds only for about one to a cell, and doesn't show that they would fill the sites. No hybrid checked that transfer of charge, which semilocal functionals tend to overstate."]}}, "Si₃N₄": {"note": "These take the layer as given, though r²SCAN+rVV10 doesn't show it to stay at 400 or 550 °C.", "cell": "1.16 nm², with 137 atoms in the slab and its layer, 1×1 k-points and a cutoff of 510 eV", "not_searched": ["The clean face's reaction MoCl₅ → MoCl₅*, with new covalent bonds wasn't searched here."], "whole_molecule": {"held_by": "bonding of its Mo to the face's N, hydrogen bonding of its Cl to an inhibitor's H and hydrogen bonding of its Cl to the face's H", "shortest_distances_Å": {"its Cl to an inhibitor's H": 2.17, "its Mo to the face's N": 2.36}, "height_of_its_Mo_above_the_undisturbed_layer's_highest_heavy_atom_Å": -0.3, "bader_charge_of_the_bound_molecule_e": -0.95, "binding_energy_eV": {"r²SCAN+rVV10": -2.46, "rev-vdW-DF2": -1.98, "optB88-vdW": -2.32, "HSE06-D3(BJ)": -2.68, "spread": "0.70 eV (28%)"}, "vibrations": "estimated", "desorption": {"log10_prefactor_per_second_at_400_C": 19.1, "log10_rate_constant_per_second": {"r²SCAN+rVV10": [-4.2, 1.0, 4.3], "rev-vdW-DF2": [0.4, 4.6, 7.2], "optB88-vdW": [-2.8, 2.1, 5.2], "HSE06-D3(BJ)": [-6.3, -0.7, 2.9], "spread": [6.7, 5.3, 4.3]}}}, "other_reactions": [{"equation": "[C₄H₁₁N]* + MoCl₅ → [C₄H₁₁N]·MoCl₅, where the inhibitor's group is in square brackets", "doubts": ["Some of these results are doubtful; see the notes after them."], "r²SCAN+rVV10": {"reaction_energy_with_the_by_product_in_the_gas_eV": -0.58}, "notes_on_the_results": {"doubts": ["Its saddle wasn't followed down to the reactants and the products."]}}]}}, "precursor_on_a_layer_with_one_molecule_missing": {"Mo(110)": {"note": "These take the layer as given, though r²SCAN+rVV10 doesn't show it to stay at 250 or 400 or 550 °C.", "cell": "1.54 nm², with 208 atoms in the slab and its layer, 2×2 k-points and a cutoff of 510 eV", "doubts": ["Some of these results are doubtful; see the notes after them."], "whole_molecule": {"held_by": "the charge that it has traded with the surface, with no bond or hydrogen bond, going by distances", "shortest_distances_Å": {"its Cl to an inhibitor's H": 2.66}, "bader_charge_of_the_bound_molecule_e": -0.79, "binding_energy_eV": {"r²SCAN+rVV10": -1.99, "rev-vdW-DF2": -1.58, "optB88-vdW": -1.83, "spread": "0.41 eV (21%)"}, "vibrations": "estimated", "desorption": {"log10_prefactor_per_second_at_400_C": 16.8, "log10_rate_constant_per_second": {"r²SCAN+rVV10": [-1.0, 3.0, 5.5], "rev-vdW-DF2": [3.0, 6.1, 8.1], "optB88-vdW": [0.6, 4.2, 6.5], "spread": [4.0, 3.1, 2.6]}}}, "other_reactions": [{"doubts": ["Some of these results are doubtful; see the notes after them."], "r²SCAN+rVV10": {"reaction_energy_eV": -5.47}, "notes_on_the_results": {"doubts": ["Its top is a constrained structure, and no saddle.", "At 400 °C its product mostly returns to that minimum, so that wait rests on the assumed further step, and would be shorter if that is quicker.", "Its top is a structure with the whole precursor held where its way in between the inhibitors was hardest in the learned potential. That top, and so the barrier, are those of getting in between the inhibitors, and not of the change in bonds.", "Other bonds changed too, or an inhibitor was pushed up, and the energies include that."]}}], "notes_on_the_results": {"doubts": ["The whole precursor binds more strongly once it has entered between the inhibitors, which is listed as a reaction.", "The bound precursor is partly or wholly an ion, with no bond to the face or the layer. Such ions repel, so this binding holds only for about one to a cell, and doesn't show that they would fill the sites. No hybrid checked that transfer of charge, which semilocal functionals tend to overstate."]}}, "Si₃N₄": {"note": "These take the layer as given, though r²SCAN+rVV10 doesn't show it to stay at 400 or 550 °C.", "cell": "1.16 nm², with 121 atoms in the slab and its layer, 1×1 k-points and a cutoff of 510 eV", "not_searched": ["The clean face's reaction MoCl₅ → MoCl₅*, with new covalent bonds wasn't searched here."], "whole_molecule": {"held_by": "bonding of its Mo to the face's N, hydrogen bonding of its Cl to an inhibitor's H and hydrogen bonding of its Cl to the face's H", "shortest_distances_Å": {"its Cl to the face's H": 2.53, "its Cl to an inhibitor's H": 2.33, "its Mo to the face's N": 2.26}, "height_of_its_Mo_above_the_undisturbed_layer's_highest_heavy_atom_Å": -0.4, "bader_charge_of_the_bound_molecule_e": -0.46, "binding_energy_eV": {"r²SCAN+rVV10": -1.91, "rev-vdW-DF2": -1.75, "optB88-vdW": -1.98, "HSE06-D3(BJ)": -1.89, "spread": "0.23 eV (12%)"}, "vibrations": "estimated", "desorption": {"log10_prefactor_per_second_at_400_C": 19.1, "log10_rate_constant_per_second": {"r²SCAN+rVV10": [1.2, 5.2, 7.7], "rev-vdW-DF2": [2.7, 6.4, 8.7], "optB88-vdW": [0.4, 4.6, 7.2], "HSE06-D3(BJ)": [1.3, 5.2, 7.8], "spread": [2.3, 1.8]}}}, "other_reactions": [{"equation": "[C₄H₁₁N]* + MoCl₅ → [C₄H₁₁N]·MoCl₅, where the inhibitor's group is in square brackets", "doubts": ["Some of these results are doubtful; see the notes after them."], "notes_on_the_results": {"doubts": ["Other bonds changed too, or an inhibitor was pushed up, and the energies include that."]}}], "notes_on_the_results": {"doubts": ["The precursor binds less strongly here than on the full layer. That layer's pose was tried here too, less the missing molecule, and did worse than there."]}}}, "comparison": {"about": "These are calculated steps on ideal slabs, and no forecast of whether or where a film grows, even where the methods agree. A rule that we built on such steps called 22 of 50 published cases of selective deposition rightly (44%), where always saying “no selectivity” gets 25. What follows comes from the same states as the rates above. The precursor's uptake is how often an empty site gains it for at least a second. Where the bound molecule stays that long, every collision is assumed to count, less any that a calculated saddle before that state turns back. Otherwise it's the collisions times the chance of its likeliest reaction that leaves its central atom there. It has a range where a product can fall back or carry that atom off, or where the whole molecule, if it ignored its neighbours, would fill most sites but leaves within a second, as the further step that uses that state up takes a second or no time. Where r²SCAN+rVV10 has a by-product leave within that second, its calculated exit is the further step, and gives no range. By our own criterion the inhibitor stays where a lone molecule takes the layer's form within 100 s at 100 Pa, and then can't return to the gas within a second. A form that loses an H to a metal, or an acidic one to a bare metallic nitride's N or a metal's adsorbed O (whose hop to the metal is assumed), stays instead unless it's over 0.2 eV uphill in free energy, with that H adsorbed or gone as H₂ at 0.1 Pa, and always where we lack the H's energy. The layer is then taken to be complete, unless heat removes one of its molecules, or takes one over the top of a scission on a metal (other than a β hydrogen's), within a second, which may only thin it, and the precursor then has no rate. Nor has it where a form that wouldn't last crosses such a top, or loses one of two fragments other than H, sooner than it returns to the gas. Otherwise, where no form stays the surface is taken to be clean, though a few molecules may still break there, and where only another form does, whose layer wasn't calculated, the precursor has no rate. A layer is full by our own cut-off on what a further molecule gains, and a missing molecule's site is as it was before the inhibitor came. Further bonds, cross-links and reactions of a molecule's leftover ligands are left out, and only a few sorts of loss were searched. A form that has given off a by-product is assumed not to return, though on a hydroxylated oxide it might, by taking a neighbouring OH's proton.", "the_inhibitor's_fate": {"Mo(110)": {"r²SCAN+rVV10": ["thins or decomposes", "thins or decomposes", "thins or decomposes"], "rev-vdW-DF2": ["thins or decomposes", "thins or decomposes", "thins or decomposes"], "optB88-vdW": ["thins or decomposes", "thins or decomposes", "thins or decomposes"]}, "Si₃N₄": {"r²SCAN+rVV10": ["stays but may not fill its layer", "doesn't stay", "doesn't stay but may change the face"], "rev-vdW-DF2": ["reacts too slowly to stay", "doesn't stay", "doesn't stay"], "optB88-vdW": ["stays but may not fill its layer", "doesn't stay but may change the face", "doesn't stay but may change the face"], "HSE06-D3(BJ)": ["reacts too slowly to stay", "doesn't stay", "doesn't stay"], "ωB97M-V": ["reacts too slowly to stay", "doesn't stay", "doesn't stay"]}}, "log10_of_the_precursor's_uptake_on_Mo(110)_over_that_on_Si₃N₄": {"without the inhibitor": {"r²SCAN+rVV10": [0.0, 0.1, 0.5], "rev-vdW-DF2": [0.0, 0.5, "0.4 to 1.4"], "optB88-vdW": [0.0, 0.0]}}, "at_400_C": {"the inhibitor": "By r²SCAN+rVV10, on Mo(110) the inhibitor thins or decomposes, and on Si₃N₄ it doesn't stay. On Mo(110) heat breaks up a better-held molecule of the layer in very roughly 10^-4 s (C₄H₁₀N* → C₄H₉* + HN*, -0.6 eV), though its fragments may rejoin. What that leaves can differ from the calculated gap.", "without the inhibitor": "By r²SCAN+rVV10, on Mo(110) the precursor binds by 6.8 eV and stays, and is assumed to be taken up at every collision, which is an upper limit, as any barrier on its way in is left out. On Si₃N₄ the precursor is taken up by reacting (N–H* + MoCl₅ → N–MoCl₄* + HCl), at about 10^4 s⁻¹. On Si₃N₄ that uptake is an empty site's, but most sites hold the whole molecule, and so react at about 10^2 s⁻¹. Its calculated uptake is within tenfold on the two by all 3 methods. It's over 1 s⁻¹ on both by all 3 methods."}}, "run_times": {"about": "Measured hours of all the calculations that this pair draws on, most of which other records share. A card is a GPU.", "programs": ["dft", "dft", "PET-MAD-S 1.6.0", "simple-dftd3 1.7"], "r²SCAN+rVV10": {"core_hours": 2732.28}, "rev-vdW-DF2": {"core_hours": 299.78}, "optB88-vdW": {"core_hours": 258.78}, "HSE06-D3(BJ)": {"core_hours": 55.48, "card_hours": 0.13}, "ωB97M-V": {"core_hours": 11.74, "card_hours": 0.11}, "searches, and other runs": {"core_hours": 773.14, "card_hours": 0.28}}}